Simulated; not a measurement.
{"formula": "ZnZr8N4", "space_group": "I4/m", "property": "plasma frequency and Fermi velocity", "method": {"name": "r²SCAN", "program": "The DFT code and BoltzTraP2 26.3.1", "known_error": "In our tests on 28 metals, its plasma frequencies missed the measured ones by 13% in the median and were mostly too high, most of all in the magnets Fe and FeSn, at 1.7 and 2.6 times the measured."}, "notes": ["BoltzTraP2 interpolated the bands from 350 irreducible k-points. The sums over the Fermi surface are at 300 K, without spin–orbit coupling. The plasma frequency is Drude's, unscreened. All electrons are taken to have one mean free path λ, which isn't calculated. Correlations that make electrons heavier are left out."], "structure": {"cell": {"a": 11.313, "c": 3.293}, "sites": [["Zn", "2a", 0, 0, 0], ["Zr", "8h", 0.0413, 0.3397, 0], ["Zr", "8h", 0.3177, 0.355, 0], ["N", "8h", 0.1545, 0.6833, 0]], "relaxed_in": "r²SCAN", "starting_structure": "a calculated one from the Alexandria database"}, "values": {"plasma_frequency_eV": 2.37, "rms_fermi_velocity_1e5_m_per_s": 2.39, "resistivity_times_mean_free_path_1e-16_ohm_m2": 23.6, "lowest_plasma_frequency_eV": 1.69, "highest_plasma_frequency_eV": 3.35, "resistivity_times_mean_free_path_along_best_axis_1e-16_ohm_m2": 12.9, "resistivity_times_mean_free_path_along_worst_axis_1e-16_ohm_m2": 40.5}, "ground_state": {"method": "r²SCAN", "program": "dft", "energy_above_hull_meV_per_atom": 75, "magnetic_order": "none"}, "notes_on_the_results": {"notes": ["The plasma frequency is 1.69 eV in the ab plane and 3.35 along c, with a root mean square of 2.37. On their own k-mesh, these sums have 0.61 states per eV and atom at the Fermi level.", "The resistivity times λ is 40.5 × 10⁻¹⁶ Ω m² in the ab plane and 12.9 along c, with a harmonic mean of 23.6."]}, "run_times": {"this_property": ["r²SCAN single point with band energies, 5 runs (13 atoms, 324 k-points): from 10 s (bands at 53 k-points) to 27 s (bands at 320 k-points) on 16 vCPUs (AMD EPYC), summing to 91 s.", "BoltzTraP2, band interpolation and Boltzmann transport, 3 runs (13 atoms, 7 bands): from 3 s (143 irreducible k-points) to 4 s (350 irreducible k-points) on 4 vCPUs (AMD EPYC), summing to 11 s.", "Together these used 25 vCPU-minutes."]}}